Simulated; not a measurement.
{"material": "amorphous Sb₁₅Te₈₅", "family": "chalcogenide glasses", "design": {"Ge": 0, "As": 0, "Sb": 15, "Si": 0, "Ga": 0, "chalcogens": {"Te": 100}}, "nominal_atomic_percent": {"Sb": 15, "Te": 85.0}, "method": "One small cell of this glass, which a learned potential quenched from the melt. r²SCAN-D3 in the DFT code relaxed the atoms without spin, in a cell whose volume the potential had set, and HSE06 was run on the result. A gap lies between a cell's highest filled and lowest empty levels at Γ. The gap without tail states leaves about four orbitals per hundred atoms out of each band. The formation energy is from the elements' crystals, with no correction. The quench is many orders of magnitude faster than any real melt's, and the glass has no hydrogen or pores, so a deposited film may be denser or lighter. This composition may crystallise or unmix when it is really melted. In tests r²SCAN-D3 lowered the potential's resting cells by 20 to 75 meV/atom, so the potential's structures are approximate. No glass with Sb and without Ge was compared with measurements. In such selenides this potential has given Sb four Se at 2.72 Å, where measured Ge–Ga–Sb–Se glasses have three at 2.58 Å, so this network may be its artefact.", "check_against_measurements": "None of these values has been checked against measurements.", "atoms_in_the_cell": {"Sb": 12, "Te": 68}, "shows_crystalline_order": false, "formation_energy_ev_per_atom": 0.064, "r2scan_gap_ev": 0.243, "r2scan_gap_without_tail_states_ev": 0.835, "hse06_gap_ev": 0.361, "hse06_gap_without_tail_states_ev": 1.085, "relaxation": {"converged": true, "steps": 22, "energy_change_ev": -3.943, "largest_force_left_ev_per_angstrom": 0.05}, "structure_from_the_learned_potential": {"cubic_cell_side_angstrom": 14.048, "positions_angstrom": {"Sb": [[2.774, 13.731, 1.086], [5.904, 9.535, 11.049], [6.574, 3.516, 13.488], [5.187, 7.91, 3.95], [9.754, 7.661, 3.768], [1.339, 12.132, 8.058], [7.428, 4.395, 3.335], [12.619, 6.188, 6.28], [0.769, 2.962, 2.521], [8.002, 11.636, 2.954], [12.24, 14.018, 3.167], [6.633, 0.525, 10.361]], "Te": [[5.841, 0.979, 0.897], [2.977, 7.277, 0.097], [13.652, 5.316, 13.557], [6.08, 11.197, 7.228], [13.755, 3.451, 6.5], [1.003, 0.497, 3.925], [1.746, 6.964, 3.429], [12.047, 11.037, 11.11], [11.895, 6.189, 2.148], [9.699, 13.351, 13.396], [13.643, 0.811, 10.659], [8.616, 12.201, 8.547], [9.487, 5.121, 5.137], [2.381, 8.409, 9.987], [13.585, 8.377, 2.354], [5.102, 12.358, 3.463], [12.479, 8.802, 12.774], [1.202, 4.698, 11.157], [9.112, 5.402, 8.965], [11.41, 2.053, 6.019], [7.466, 9.391, 4.933], [3.296, 4.18, 5.478], [4.992, 4.035, 9.364], [2.264, 0.824, 8.117], [4.268, 4.625, 1.428], [6.533, 1.912, 7.219], [12.936, 10.765, 4.941], [7.936, 1.256, 4.731], [5.707, 7.745, 8.836], [0.704, 12.197, 11.422], [12.03, 2.637, 2.265], [9.83, 8.99, 13.853], [9.132, 0.255, 1.898], [0.965, 11.453, 1.397], [11.069, 9.017, 6.134], [8.978, 3.938, 0.93], [3.57, 12.866, 12.468], [12.626, 3.613, 9.951], [1.112, 7.555, 6.117], [11.132, 13.801, 9.81], [12.708, 12.855, 0.568], [10.633, 10.279, 2.199], [7.206, 6.991, 1.979], [12.531, 6.673, 9.075], [6.866, 6.554, 12.306], [8.589, 10.493, 10.798], [6.826, 9.87, 0.612], [10.051, 2.159, 8.554], [5.622, 5.639, 5.822], [4.305, 0.493, 6.272], [3.808, 5.775, 11.948], [1.86, 9.45, 12.523], [11.509, 3.796, 12.591], [9.196, 12.921, 5.389], [1.366, 1.858, 14.03], [4.516, 2.48, 3.176], [12.761, 12.601, 7.055], [4.657, 11.871, 9.601], [8.42, 2.502, 11.411], [4.239, 10.264, 1.83], [2.288, 11.594, 5.314], [9.485, 6.768, 11.455], [8.331, 7.823, 7.831], [14.045, 9.162, 8.758], [3.71, 9.464, 6.447], [6.732, 13.029, 12.881], [2.425, 4.534, 8.332], [4.314, 1.977, 11.197]]}}, "structure_relaxed_by_dft": {"cubic_cell_side_angstrom": 14.048, "positions_angstrom": {"Sb": [[2.84, 13.841, 1.425], [5.764, 10.063, 11.38], [6.726, 3.437, 13.365], [4.819, 8.045, 4.025], [9.588, 7.719, 3.49], [1.322, 12.181, 8.166], [7.712, 3.995, 3.408], [12.231, 6.281, 5.948], [0.678, 3.242, 2.075], [8.11, 11.393, 3.042], [12.501, 13.662, 2.992], [6.644, 0.535, 10.249]], "Te": [[6.136, 1.178, 0.878], [3.084, 7.559, 13.983], [13.715, 5.156, 13.966], [5.774, 10.805, 7.295], [13.384, 3.675, 6.34], [1.197, 0.571, 3.759], [1.757, 6.732, 3.136], [12.09, 10.816, 10.666], [12.079, 6.215, 2.864], [9.848, 13.92, 13.459], [13.353, 1.054, 10.493], [8.634, 11.705, 8.438], [9.288, 5.244, 5.355], [2.652, 7.949, 9.79], [13.646, 8.438, 2.294], [5.685, 12.828, 3.883], [12.662, 8.846, 12.607], [1.174, 4.553, 11.328], [8.979, 5.586, 8.84], [11.385, 1.88, 5.753], [7.276, 9.092, 4.974], [3.08, 4.534, 5.261], [4.918, 4.299, 9.316], [1.657, 0.992, 8.304], [4.488, 4.519, 1.53], [6.149, 2.107, 7.586], [13.683, 10.73, 4.867], [7.584, 0.543, 5.156], [6.265, 8.284, 9.153], [0.49, 12.171, 10.984], [12.036, 2.408, 2.276], [10.121, 8.604, 13.615], [9.451, 0.014, 2.132], [1.289, 11.4, 0.943], [10.895, 9.409, 5.472], [9.098, 4.199, 0.872], [3.625, 13.237, 12.417], [12.336, 3.669, 10.214], [1.033, 7.134, 5.881], [10.942, 13.744, 9.623], [12.896, 12.597, 0.4], [10.668, 9.999, 2.001], [6.561, 6.387, 2.109], [12.208, 7.062, 8.914], [6.799, 7.024, 12.081], [8.407, 11.042, 11.245], [6.69, 9.852, 0.853], [9.884, 1.779, 8.062], [5.258, 5.975, 6.052], [3.886, 0.82, 6.52], [3.711, 5.545, 12.195], [2.188, 9.537, 12.079], [11.849, 3.332, 13.019], [9.485, 12.426, 5.509], [1.574, 1.716, 13.939], [4.506, 2.672, 3.616], [12.719, 12.205, 7.123], [4.544, 12.016, 9.55], [8.321, 2.663, 11.119], [4.391, 10.542, 2.176], [2.279, 11.965, 4.924], [9.325, 6.106, 11.623], [9.135, 8.375, 8.522], [0.295, 8.78, 8.521], [3.337, 9.554, 6.216], [7.071, 13.313, 13.069], [2.267, 4.466, 8.644], [4.295, 1.686, 11.309]]}}, "run_times": ["a learned potential's quench at 0.5 K/ps in LAMMPS, 4 melts to a run, 4 runs (400 atoms): 5,331 to 6,943 s each on 4 vCPUs (AMD EPYC).", "a learned potential's quench of 6 small cells in LAMMPS (80 atoms): 369 s on 4 vCPUs (AMD EPYC).", "r²SCAN-D3 relaxation, 6 runs (80 atoms): 99 to 396 s each on 16 vCPUs (AMD EPYC, Intel Xeon).", "r²SCAN-D3 single point, 6 runs (80 atoms): 9 to 39 s each on 16 vCPUs (AMD EPYC, Intel Xeon).", "HSE06 single point, 6 runs (80 atoms): 27 to 55 s each on 16 vCPUs (AMD EPYC, Intel Xeon)."]}